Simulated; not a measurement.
{"formula": "Pt5InSi", "space_group": "P4/mmm", "property": "vacancy", "of": {"defect": "Si vacancy", "charge": 0}, "method": {"name": "r²SCAN supercell, relaxed in a fixed cell", "program": "dft", "known_error": "In 25 pure metals the vacancy's energy was 0.3 eV from the measured one on average and up to 1.1 eV off; no alloy or metallic compound was checked, and of magnetic compounds only two oxides, whose O vacancies were 0.3 and 0.9 eV too high."}, "notes": ["It is in a supercell of 56 atoms that repeats every 10.6 Å.", "In the compound the chemical potential of Si is at most its element's, and wherever it is lower, the vacancy costs less by as much.", "The values leave out spin–orbit coupling."], "caution": "Some of these results are doubtful; see the notes after them.", "values": {"formation_energy_with_its_atom_put_in_its_element_eV": 4.57, "the_same_with_no_atom_moved_eV": 4.76, "element_as": "Si (space group Fd-3m)", "change_of_net_moment_muB": 0.0}, "structure": {"cell": {"a": 3.96, "c": 7.093}, "sites": [["Pt", "1a", 0, 0, 0], ["Pt", "4i", 0, 0.5, 0.2969], ["In", "1c", 0.5, 0.5, 0], ["Si", "1b", 0, 0, 0.5]], "relaxed_in": "r²SCAN", "starting_structure": "a calculated one from the Materials Project"}, "ground_state": {"method": "r²SCAN", "program": "dft", "energy_above_hull_meV_per_atom": 0, "magnetic_order": "none"}, "notes_on_the_results": {"notes": ["The energy with no atom moved is rough, since it adds the gain by relaxing as found on the relaxation's coarser k-points.", "Relaxing moves the nearest atoms: 8 Pt by 0.07 Å inwards.", "The final run's finer k-points raised the vacancy's energy by 0.21 eV, which is included. A learned potential (PET-OMat) gave DFT its first guess, and found no other low minimum by pushing the atoms around this vacancy."]}, "run_times": {"this_property": ["The learned potential PET-OMat, relaxations of a supercell with a vacancy (55 atoms, 1 defect position): 48 s on 16 vCPUs (AMD EPYC).", "r²SCAN relaxation in a fixed cell, 2 runs (16 k-points, 4 steps): 16 s (56 atoms) and 20 s (55 atoms) on 16 vCPUs (AMD EPYC).", "r²SCAN single point, 3 runs (55 atoms): from 24 s (16 k-points, spin-polarised) to 58 s (192 k-points) on 16 vCPUs (AMD EPYC), summing to 1.8 min.", "r²SCAN single point (55 atoms, 16 k-points): 49 s on 4 vCPUs (AMD EPYC).", "r²SCAN single point, 2 runs (7 atoms): 4 s (128 k-points) and 12 s (1,536 k-points) on 4 vCPUs (AMD EPYC).", "Together these used 55 vCPU-minutes.", "Its runs, timed or not, include those on the perfect crystal, but not any shared ones behind its element's energy."]}}